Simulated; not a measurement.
{"formula": "Fr2KInF6", "space_group": "Fm-3m", "property": "refractive index and optical absorption", "method": {"name": "r²SCAN by independent particles, moved to HSE06's gap, without excitons, local fields, phonons or spin–orbit coupling", "program": "dft", "known_error": "In our tests on 54 crystals with direct gaps over 1.2 eV, it missed the refractive index measured below the gap by 3% on average, while Abbe numbers were about a quarter too high, and absorption near the edge was often only half the measured."}, "notes": ["The onsets rest on HSE06's gap, which is too narrow in such halides, and leave out excitons, which lower a real edge and so take back part of that error. In our tests on five, that gap lay from 1.5 eV under the measured edge of absorption to 0.3 above it.", "The remaining notes are on the crystal's structure and ground state.", "Nearly all the compounds of Fr from which the hull is built are copies of like elements' compounds, so a missing competing phase is likelier than usual.", "The gap of a halide in r²SCAN is typically 25 to 35% too narrow, by our tests.", "With spin–orbit coupling a gap in r²SCAN is usually too narrow, so it needn't be nearer the real one than the gap without."], "caution": "Some of these results are doubtful; see the notes after them.", "values": {"refractive_index_at_long_wavelengths": 1.52, "electronic_permittivity": 2.32, "refractive_index_at_589_nm": 1.53, "abbe_number": 83, "onset_of_direct_absorption_at_1_per_μm_eV": 7.78, "onset_above_band_gap_eV": 0.23, "onset_of_direct_absorption_at_10_per_μm_eV": 8.29, "direct_absorption_at_589_nm_per_μm": 0, "efficiency_of_an_ideal_solar_cell_0.5_μm_thick_by_direct_absorption_percent": 0.0}, "structure": {"cell": {"a": 9.341}, "sites": [["Fr", "8c", 0.25, 0.25, 0.25], ["K", "4a", 0, 0, 0], ["In", "4b", 0.5, 0.5, 0.5], ["F", "24e", 0.2766, 0, 0]], "relaxed_in": "r²SCAN", "starting_structure": "a guess, made by putting other elements into another crystal's structure, with its cell estimated from like compounds, by learned potentials and a fit to DFT's volumes"}, "ground_state": {"method": "r²SCAN", "program": "dft", "energy_above_hull_meV_per_atom": 0, "magnetic_order": "none"}, "notes_on_the_results": {"notes": ["Every transition is moved up by 1.29 eV, which makes the least direct gap 7.72 eV, as in HSE06. The band gap in HSE06 is 7.55 eV, and without phonons nothing is absorbed between the two.", "The transition across r²SCAN's least direct gap, at Γ, is forbidden or nearly so: its Kane energy 2|p|²/m is under 0.01 eV. The first transition at that point whose mean Kane energy is 1 eV or more lies 0.07 eV higher.", "Up to 15 eV, the mean ε₂, smoothed by 0.1 eV, has peaks of 1.5 at 9.2 eV, 2.5 at 10.7 eV, 2.5 at 11.7 eV and 3.6 at 14.1 eV.", "Spin–orbit coupling, which is left out, narrows the least direct gap by 0.47 eV, and may move the onsets by as much."]}, "run_times": {"this_property": ["HSE06 single point with band energies (10 atoms, 3×3×3 k-mesh, bands at 3 k-points): 6 s on 16 vCPUs (AMD EPYC).", "r²SCAN single point with independent-particle optics, 2 runs (10 atoms, 5×5×5 k-mesh): 7 s (1 k-point for the optics, 26 empty bands) and 33 s (43 empty bands, k·p interpolation between the k-points) on 4 vCPUs (AMD EPYC).", "Together these used 4.3 vCPU-minutes."]}}